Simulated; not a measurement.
{"what": "The least recoil energy that knocks Zr off a surface, as in sputtering and in the ion step of plasma atomic layer etching", "surface": "bare monoclinic ZrO₂(-111), then modified (O replaced by 2 Cl: 1 in the cell, or 0.8 per nm²)", "kick": "It's given to the Zr atom, along the outward normal.", "series": "Other records change the material, its ending, the modifier, its coverage, the kicked atoms or the angle.", "method": "Born–Oppenheimer molecular dynamics in plane-wave PAW DFT, with r²SCAN in VASP, a cutoff of 400 eV and no dipole correction. It has Γ alone, Gaussian smearing of 0.08 eV, whose free energy it follows, and the PAW files Cl, O and Zr_sv.", "search": "The kicked atoms are given one common velocity, and the rest start still, at 0 K. Velocity Verlet moves them on VASP's forces, with no thermostat and a time step that keeps each move under about 0.1 Å. As bonds stretch, the electrons are solved again from spin-polarised starts, and a lower state is taken. A trial near the threshold then goes back to about where that state became the lower. The energy that it still gains is added to the outward motion of the kicked atoms and their ligands. A trial ends once the leading atom has turned back, or has come clear, with whatever it carries, by 2.5 Å more than the covalent radii's sum and at least 4 Å, or by 0.8 Å less once it's over the whole slab and pulled by under 0.2 eV/Å. One that does neither in 1.6 ps or 700 steps, or that nears the slab's next image, counts as not leaving. One that is clear counts as leaving if it has energy to spare. That is its kinetic energy along the normal, less the binding that remains and the numerical drift of the total energy, of which a hot molecule, or one with atoms that weren't kicked, is charged only its rise's share. The binding comes from the slab and the fragment calculated apart, each neutral and as it stands. Kicks are tried until one that takes it off and one that doesn't lie within 6%. That assumes that a stronger kick never does less, which can fail where the atom runs into others or can take them with it. Where that seemed likely, a weaker kick was tried too.", "limits": "This is one site and one direction, and counts only the first flight. What leaves is taken to be neutral, and the electrons stay in their lowest state that was found. Their total spin is free to change, which a real flight may be too quick for, and would then cost more. There are no vibrations, which would spread the threshold, and no spin–orbit coupling, which would lower it for a heavy open-shell atom. It isn't the ion energy at which sputtering begins, since an ion passes on only part of its energy, and that has to be turned outwards.", "check_against_measurements": "Three thresholds in r²SCAN were checked against electron-beam damage. A threshold's largest part is the energy to free an atom, which was checked by 24 elements' cohesive energies, without zero-point or spin–orbit terms. In r²SCAN those are a mean of 0.36 eV (6%) off, and the differences between elements 0.51 eV (25%), of which 94% have the right sign. The three thresholds meet the marks that were set beforehand, and those differences miss theirs, of 20%. Neither check has a surface of this sort, so it's unchecked.", "slab": "Zr₃₆Cl₂O₇₁, over 133 Å². The slab was cut from the bulk crystal, with 3 trilayers, of which the lowest is held. Its back is bare and relaxed. The modified layer is the lowest, in r²SCAN+rVV10 in our DFT code, of those that learned potentials proposed after 6,002 trial structures. A plasma leaves a layer that is less ordered, and often thicker. Its lattice is r²SCAN+rVV10's, from our DFT code. Its free atoms were relaxed in r²SCAN in VASP, to a largest force of 0.04 eV/Å.", "threshold_in_r²SCAN": {"eV": 19.5, "between_eV": [18.99, 20.03], "found": "as the middle of those two kicks, to within 2.7%", "the_Zr_leaves_just_above_it_as": "ZrCl₂O"}, "the_kicked_atoms": {"about": "In r²SCAN, before the kick. Bonds are judged by distance, up to 1.25 times the covalent radii's sum, but none is counted between a compound's cations, and only one for an H on a non-metal. Bader's charges scatter by about 0.1 e between like atoms.", "kicked_mass_Da": 91.2, "depth_of_the_Zr_under_the_highest_atom_Å": 1.75, "bonds_to_the_rest_Å": {"Zr–O": [2.05, 2.09, 2.15, 2.18, 2.21], "Zr–Cl": [2.59, 2.99]}, "in_the_way": "Going straight, a kicked Zr would pass 2.05 Å from Cl 107. They're 2.59 Å apart at rest, and their covalent radii sum to 2.77. That atom is carried off too.", "Bader_charges_e": {"the_kicked_Zr": 2.63, "mean_of_the_atoms_that_hold_it": {"Cl": -0.71, "O": -1.31}}, "the_slab's_gap_on_these_k_points_eV": 4.08}, "frozen_removal_energy": {"about": "The energy to take the kicked atoms far away with every atom frozen, theirs and the slab's, as single points on the r²SCAN structure. The slab and the free atoms are each neutral, and each the lowest that a few starting spins led to. The other methods start from r²SCAN's electronic states, and only rVV10 has long-range dispersion. Nothing relaxes, so it's more than a desorption energy.", "eV": {"r²SCAN": 23.63, "r²SCAN+rVV10": 23.96, "PBEsol": 23.94, "RPBE": 21.66, "HSE06": 24.17}, "the_methods": "agree that it costs energy", "spread_eV": 2.51, "spread_%_of_r²SCAN's": 10.6, "moments_in_r²SCAN_μB": {"free Zr": 4, "the slab that is left": 4.0}, "note": "That is r²SCAN's lowest state of the free atom, but the real one's has 2 unpaired electrons, by ASE's table."}, "trials_in_r²SCAN": [{"kick_eV": 16.14, "outcome": "the Zr turned back", "after_fs": 298, "steps_calculated": 110, "highest_rise_Å": 2.81, "drift_of_the_total_energy_%_of_the_kick": 2.8}, {"kick_eV": 18.99, "outcome": "the Zr turned back", "after_fs": 323, "steps_calculated": 129, "highest_rise_Å": 3.51, "drift_of_the_total_energy_%_of_the_kick": 2.9}, {"kick_eV": 20.03, "outcome": "ZrCl₂O leaves", "after_fs": 298, "steps_calculated": 131, "highest_rise_Å": 5.14, "binding_that_remains_eV": 0.03, "spare_eV": 0.13, "drift_of_the_total_energy_%_of_the_kick": 3.9}, {"kick_eV": 21.65, "outcome": "ZrCl₂O leaves", "after_fs": 205, "steps_calculated": 97, "highest_rise_Å": 4.44, "kinetic_energy_along_the_normal_eV": 2.42, "binding_that_remains_eV": 0.27, "spare_eV": 1.9, "drift_of_the_total_energy_%_of_the_kick": 2.3}, {"kick_eV": 26.94, "outcome": "ZrCl₂O leaves", "after_fs": 113, "steps_calculated": 73, "highest_rise_Å": 4.34, "kinetic_energy_along_the_normal_eV": 5.87, "binding_that_remains_eV": 0.1, "spare_eV": 5.8, "gained_by_changes_of_spin_state_eV": 0.03, "drift_of_the_total_energy_%_of_the_kick": -0.2}, {"kick_eV": 33.38, "outcome": "ZrCl₂ leaves", "after_fs": 116, "steps_calculated": 68, "highest_rise_Å": 5.67, "kinetic_energy_along_the_normal_eV": 8.23, "binding_that_remains_eV": 0.19, "spare_eV": 8.01, "gained_by_changes_of_spin_state_eV": 0.01, "drift_of_the_total_energy_%_of_the_kick": 0.1}], "the_slowest_flight_that_left": {"about": "In r²SCAN, after the kick of 20.03 eV. The rise, the kinetic energy and the pull are along the normal, for the centre of mass of the kicked atoms with any ligands that hung on them, less any that have broken away. Their moment is that within the PAW spheres, which hold only part of it.", "columns": ["fs", "rise_Å", "kinetic_energy_eV", "the_cell's_potential_energy_eV", "pull_back_eV_per_Å", "moment_μB"], "rows": [[8.32, 0.53, 18.24, 1.74, 6.09, 0.0], [17.42, 1.07, 14.23, 4.95, 8.24, 0.0], [26.03, 1.51, 10.72, 6.86, 7.53, 0.0], [38.18, 2.03, 6.92, 9.11, 7.4, 0.0], [53.82, 2.53, 3.03, 12.15, 8.06, 0.0], [80.19, 3.01, 1.24, 12.78, 3.84, 0.0], [184.55, 3.5, 0.58, 13.29, -4.41, 0.0], [222.09, 4.01, 0.4, 14.08, 0.11, 0.0], [262.03, 4.5, 0.61, 12.97, -4.13, 0.0], [290.66, 5.04, 1.19, 13.64, 5.62, 0.0]], "hardest_pull_eV_per_Å": 8.24, "at_a_rise_of_Å": 1.07, "as_ZrCl₂O_comes_clear": {"angle_from_the_normal_deg": 45, "kinetic_energy_of_its_sideways_motion_eV": 0.5, "kinetic_energy_of_its_rotation_and_vibration_eV": 3.69, "kinetic_energy_of_the_slab_eV": 3.76, "largest_move_of_an_atom_of_the_slab_Å": 1.26}}, "least_energy_of_a_particle_that_could_give_the_kick": {"about": "By the kinematics of one elastic head-on collision, from the r²SCAN threshold. They hold only for one direct hit from behind the atom, as by an electron that has crossed a thin foil, and aren't thresholds for a plasma's ions.", "an_ion_eV": {"He": 121.0, "Ne": 32.9, "Ar": 23.0, "Kr": 19.5, "Xe": 20.2}, "an_electron_keV": 533.0}, "tests_of_the_method": {"The frozen removal energy in r²SCAN on a shifted 2×2 mesh": {"eV": 23.65, "difference_eV": 0.02, "difference_%": 0.1}}, "structure": {"about": "In Å, with atoms counted from 0.", "cell": [[11.97, 0.0, 0.0], [-4.981, 11.115, 0.0], [0.0, 0.0, 23.6]], "symbols": ["O", "O", "O", "O", "O", "O", "O", "O", "O", "Zr", "Zr", "Zr", "O", "O", "O", "Zr", "Zr", "Zr", "Zr", "Zr", "Zr", "O", "O", "O", "Zr", "Zr", "Zr", "O", "O", "O", "O", "O", "O", "O", "O", "O", "O", "O", "O", "O", "O", "O", "O", "O", "O", "Zr", "Zr", "Zr", "O", "O", "O", "Zr", "Zr", "Zr", "Zr", "Zr", "Zr", "O", "O", "O", "Zr", "Zr", "Zr", "O", "O", "O", "O", "O", "O", "O", "O", "O", "O", "O", "O", "O", "O", "O", "O", "O", "O", "Zr", "Zr", "Zr", "O", "O", "O", "Zr", "Zr", "Zr", "Zr", "Zr", "Zr", "O", "O", "O", "Zr", "Zr", "Zr", "O", "O", "O", "O", "O", "O", "O", "O", "Cl", "Cl"], "positions": [[-3.298, 10.642, 2.0], [2.352, 6.937, 2.0], [8.003, 3.232, 2.0], [5.032, 4.147, 2.446], [10.682, 0.442, 2.446], [-0.619, 7.852, 2.446], [4.436, 0.532, 2.537], [5.106, 7.942, 2.537], [-1.214, 4.237, 2.537], [-1.773, 9.757, 2.899], [3.877, 6.052, 2.899], [9.528, 2.347, 2.899], [2.582, 4.364, 2.926], [8.232, 0.659, 2.926], [-3.069, 8.069, 2.926], [3.832, 2.599, 3.155], [4.501, 10.009, 3.155], [-1.819, 6.304, 3.155], [0.657, 3.833, 3.431], [6.307, 0.128, 3.431], [6.976, 7.538, 3.431], [1.8, 2.027, 3.142], [2.47, 9.437, 3.142], [8.12, 5.732, 3.142], [0.589, 0.353, 3.428], [1.258, 7.762, 3.428], [6.909, 4.058, 3.428], [5.876, 2.143, 3.948], [6.546, 9.553, 3.948], [0.226, 5.848, 3.948], [0.108, 9.667, 4.149], [5.758, 5.962, 4.149], [-0.562, 2.257, 4.149], [-2.708, 10.508, 4.498], [2.943, 6.803, 4.498], [8.593, 3.098, 4.498], [3.775, 2.974, 5.147], [4.444, 10.355, 5.144], [-1.875, 6.676, 5.135], [1.05, 3.919, 5.521], [6.698, 0.224, 5.514], [7.359, 7.622, 5.523], [0.252, 0.313, 5.741], [0.905, 7.715, 5.744], [6.568, 4.024, 5.745], [5.535, 2.082, 6.049], [6.214, 9.485, 6.052], [-0.095, 5.774, 6.063], [4.249, 0.476, 6.179], [4.929, 7.88, 6.263], [-1.396, 4.17, 6.173], [0.405, 9.712, 6.308], [6.027, 6.017, 6.342], [-0.272, 2.299, 6.298], [-2.675, 11.032, 6.525], [2.942, 7.306, 6.528], [8.628, 3.591, 6.486], [-1.542, 9.135, 6.645], [4.097, 5.436, 6.616], [9.74, 1.727, 6.597], [2.79, 3.851, 6.796], [8.442, 0.124, 6.766], [-2.838, 7.552, 6.745], [1.786, 1.901, 7.093], [2.454, 9.302, 7.07], [8.091, 5.591, 7.092], [1.657, 5.692, 7.31], [7.303, 1.994, 7.303], [-3.995, 9.397, 7.3], [4.568, 2.943, 7.679], [5.259, 10.391, 7.662], [-1.16, 6.567, 7.654], [0.459, 10.33, 8.31], [6.105, 6.482, 8.456], [-0.243, 2.819, 8.331], [-2.392, 11.059, 8.668], [3.302, 7.359, 8.677], [8.937, 3.667, 8.633], [2.448, 3.78, 8.906], [8.12, 0.068, 8.861], [-3.186, 7.45, 8.866], [1.465, 1.85, 9.398], [2.077, 9.256, 9.421], [7.883, 5.459, 9.25], [0.251, 0.161, 9.714], [0.809, 7.635, 9.261], [6.615, 3.902, 9.685], [2.057, 5.804, 9.505], [7.704, 2.066, 9.387], [-3.62, 9.467, 9.386], [4.552, 3.311, 9.657], [5.212, 10.747, 9.64], [-1.124, 7.041, 9.627], [5.813, 1.55, 9.964], [6.427, 8.902, 9.875], [0.131, 5.305, 9.969], [-0.519, 10.992, 9.916], [4.972, 7.322, 9.94], [-1.144, 3.568, 9.947], [-1.741, 9.07, 10.258], [4.114, 5.286, 10.097], [9.579, 1.695, 10.267], [3.331, 1.753, 10.372], [4.018, 9.242, 10.308], [-2.332, 5.438, 10.35], [0.367, 2.678, 10.834], [0.959, 10.034, 10.829], [6.796, 6.392, 11.532], [2.562, 7.076, 11.691]], "held_atoms": [0, 1, 2, 3, 4, 5, 6, 7, 8, 9, 10, 11, 12, 13, 14, 15, 16, 17, 18, 19, 20, 21, 22, 23, 24, 25, 26, 27, 28, 29, 30, 31, 32, 33, 34, 35], "kicked_atoms": [97], "direction_of_the_kick": [0, 0, 1], "moves_of_over_0.2_Å_by_the_end_of_the_trial_at_20.03_eV": {"O 48": [0.05, 0.02, 0.31], "O 59": [0.05, -0.1, 0.23], "O 70": [-0.21, -0.39, -0.04], "O 72": [0.08, -0.15, 0.12], "O 73": [0.07, -0.38, -0.07], "O 74": [0.0, 0.31, -0.07], "O 76": [-0.21, 0.15, 0.33], "O 79": [0.14, -0.1, 0.18], "O 84": [-0.22, 0.31, -1.2], "O 85": [-0.09, -0.01, 0.27], "Zr 91": [0.17, 0.29, -0.27], "O 94": [0.05, 0.79, 0.39], "O 95": [-0.16, -0.02, 0.22], "Zr 97": [-1.98, -0.43, 5.14], "O 100": [-0.45, -0.45, 0.4], "O 103": [-1.5, -3.09, 3.26], "O 104": [-0.12, 0.12, 0.11], "O 105": [-0.05, -0.22, -0.13], "Cl 107": [-1.22, -0.06, 3.23], "Cl 108": [-1.09, 0.45, 5.11]}}, "run_times": ["r²SCAN relaxation in VASP (109 atoms): 788 s on 32 vCPUs (AMD EPYC).", "single point in VASP (r²SCAN), 8 runs (105 to 109 atoms): 119 to 4,558 s each on 32 vCPUs (AMD EPYC, Intel Xeon).", "single points of a free atom or molecule in VASP, in several spin states (r²SCAN), 5 runs (1 to 4 atoms): 208 to 1,186 s each on 16 vCPUs (AMD EPYC, Intel Xeon).", "a leg of a r²SCAN trajectory in VASP, 24 runs (109 atoms): 441 to 8,292 s each on 32 vCPUs (AMD EPYC, Intel Xeon).", "single points in VASP (r²SCAN, r²SCAN+rVV10, PBEsol, RPBE), 2 runs (108 to 109 atoms): 293 to 523 s each on 32 vCPUs (AMD EPYC).", "single points of a free atom or molecule in VASP, in several spin states (r²SCAN, r²SCAN+rVV10, PBEsol, RPBE) (1 atoms): 1,006 s on 16 vCPUs (AMD EPYC).", "r²SCAN single point in VASP, with Bader's charges by critic2 (109 atoms): 149 s on 32 vCPUs (Intel Xeon).", "single points in VASP (r²SCAN, HSE06), 2 runs (108 to 109 atoms): 885 to 3,656 s each on 32 vCPUs (AMD EPYC, Intel Xeon).", "single points of a free atom or molecule in VASP, in several spin states (r²SCAN, HSE06) (1 atoms): 779 s on 16 vCPUs (Intel Xeon)."]}